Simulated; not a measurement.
{"formula": "CaRuGa2", "space_group": "Pnma", "property": "relaxed structure and formation energy", "method": {"name": "r²SCAN", "program": "dft", "known_error": "On alloys and other crystals with few anions or none in our tests, it missed measured formation enthalpies by 0.05 eV per atom and volumes by 1.5% on average. Its competing phases and elements may have used any of our builds. Put on one zero, their energies agreed within 0.13 meV per atom in nine of ten, but about one magnetic run in fifty ended in another state."}, "notes": ["A learned potential took the relaxation's first steps, and DFT finished it. No distortion of lower symmetry was looked for, except any that an order of spins or orbitals brings, so the crystal may be unstable against one.", "The hull is built from a list of measured and predicted phases of these elements, in the same method. Most of those were relaxed by a learned potential and then loosely by DFT, which in a few left the potential's cell as it was.", "In our tests the cohesive energies of 22 transition metals missed by 0.4 eV per atom on average, and a compound carries its elements' errors in proportion.", "The states at the Fermi level are averaged over about 0.1 eV.", "The formation energy is relative to fcc Ca, hcp Ru and α-Ga.", "Our list of phases has no other structure of this formula, so none was compared."], "values": {"formation_energy_eV_per_atom": -0.491, "energy_above_hull_meV_per_atom": 0, "cohesive_energy_eV_per_atom": 4.01, "band_gap_eV": 0.0, "states_at_fermi_level_per_eV_per_atom": 0.48, "unenhanced_sommerfeld_coefficient_mJ_per_K2_per_mol_of_atoms": 1.13, "density_g_per_cm3": 6.2, "volume_Å3_per_atom": 18.8, "magnetic_order": "none", "dimensions_of_bonding": 3, "is_polar": false, "nearest_neighbours_Å": {"Ru–Ga": 2.53, "Ca–Ru": 2.87}, "neighbours": {"Ca": "2 Ru at 2.87 and 3.00 Å, 10 Ga at 3.07 to 3.51 Å and 2 Ca at 3.68 Å [1 more Ru at 3.55 Å]", "Ru": "6 Ga (2 at 2.53, 2 at 2.54 and 2 at 2.59 Å) and 2 Ca at 2.87 and 3.00 Å", "Ga": "3 Ru (1 at 2.53, 1 at 2.54 and 1 at 2.59 Å), 2 Ga at 2.61 and 2.69 Å and 4 Ca at 3.07 to 3.32 Å"}, "shortest_distances_of_other_pairs_Å": {"Ru–Ru": 3.84}, "lowest_mixture_of_other_formulas": [{"formula": "Ca2RuGa3", "space_group": "P6_3/mmc", "share_of_atoms": 0.625, "formation_energy_eV_per_atom": -0.516, "structure_is_from": "OQMD"}, {"formula": "Ca2Ru5Ga9", "space_group": "I4/mmm", "share_of_atoms": 0.333, "formation_energy_eV_per_atom": -0.472, "structure_is_by_analogy": true}, {"formula": "Ru", "share_of_atoms": 0.042}], "energy_above_that_mixture_meV_per_atom": -11}, "structure": {"cell": {"a": 7.362, "b": 6.802, "c": 6.007}, "sites": [["Ca", "4c", 0.0352, 0.25, 0.108], ["Ru", "4c", 0.3589, 0.25, 0.8421], ["Ga", "8d", 0.1549, 0.0524, 0.5884]], "relaxed_in": "r²SCAN", "before_relaxation": {"source": "a guess, made by putting other elements into another crystal's structure, and relaxing or resizing it with learned potentials", "space_group": "Pnma", "cell": {"a": 7.444, "b": 6.789, "c": 5.96}, "sites": [["Ca", "4c", 0.038, 0.25, 0.107], ["Ru", "4c", 0.3634, 0.25, 0.8514], ["Ga", "8d", 0.1568, 0.0544, 0.5935]]}}, "notes_on_the_results": {"notes": ["The relaxed crystal is itself among the listed phases, one built by analogy with a form of YRuGa₂.", "No lower state came from starting with parallel or opposed spins."]}, "run_times": {"relaxation_and_ground_state": ["The learned potential PET-MAD, first guess at the structure, which DFT may not use (16 atoms): 17 s on 4 vCPUs (AMD EPYC).", "r²SCAN single point, 3 runs (16 atoms): from 11 s (108 k-points, light settings) to 14 s (36 k-points, spin-polarised) on 4 vCPUs (AMD EPYC), summing to 37 s.", "r²SCAN single point, 8 runs: from 10 s (16 atoms, 300 k-points) to 29 s (32 atoms, 60 k-points, spin-polarised, light settings) on 16 vCPUs (AMD EPYC), summing to 2.1 min.", "r²SCAN relaxation (16 atoms, 120 k-points, 6 steps): 14 s on 16 vCPUs (AMD EPYC).", "r²SCAN single point with band energies (16 atoms, 160 k-points, bands at 148 k-points): 21 s on 16 vCPUs (AMD EPYC).", "Together these used 47 vCPU-minutes."]}}